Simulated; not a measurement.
{"formula": "Zr2In3", "space_group": "Fdd2", "property": "plasma frequency and Fermi velocity", "method": {"name": "r²SCAN", "program": "The DFT code and BoltzTraP2 26.3.1", "known_error": "In our tests on 28 metals, its plasma frequencies missed the measured ones by 13% in the median and were mostly too high, most of all in the magnets Fe and FeSn, at 1.7 and 2.6 times the measured."}, "notes": ["BoltzTraP2 interpolated the bands from 195 irreducible k-points. The sums over the Fermi surface are at 300 K, without spin–orbit coupling. The plasma frequency is Drude's, unscreened. All electrons are taken to have one mean free path λ, which isn't calculated. Correlations that make electrons heavier are left out."], "values": {"plasma_frequency_eV": 3.09, "rms_fermi_velocity_1e5_m_per_s": 4.4, "resistivity_times_mean_free_path_1e-16_ohm_m2": 24.0, "lowest_plasma_frequency_eV": 2.55, "highest_plasma_frequency_eV": 3.75, "resistivity_times_mean_free_path_along_best_axis_1e-16_ohm_m2": 17.2, "resistivity_times_mean_free_path_along_worst_axis_1e-16_ohm_m2": 31.9}, "structure": {"cell": {"a": 10.306, "b": 14.66, "c": 5.898}, "sites": [["Zr", "16b", 0.0559, 0.1979, 0], ["In", "8a", 0, 0, 0.0979], ["In", "16b", 0.0624, 0.109, 0.5197]], "relaxed_in": "r²SCAN", "starting_structure": "a calculated one from the Alexandria database"}, "ground_state": {"method": "r²SCAN", "program": "dft", "energy_above_hull_meV_per_atom": 34, "magnetic_order": "none"}, "notes_on_the_results": {"notes": ["The plasma frequency is 3.75 eV along c, 2.85 along a and 2.55 along b, with a root mean square of 3.09. On their own k-mesh, these sums have 0.42 states per eV and atom at the Fermi level.", "The resistivity times λ is 17.2 × 10⁻¹⁶ Ω m² along c, 28.2 along a and 31.9 along b, with a harmonic mean of 24.0.", "The remaining notes are on the crystal's structure and ground state.", "The crystal lies 34 meV per atom above another structure of this formula, one from Alexandria in space group P4/m."]}, "run_times": {"this_property": ["r²SCAN single point with band energies, 3 runs (10 atoms, 240 k-points): from 15 s (bands at 77 k-points) to 39 s (bands at 320 k-points) on 16 vCPUs (Intel Xeon), summing to 83 s.", "BoltzTraP2, band interpolation and Boltzmann transport, 2 runs (10 atoms, 6 bands): 4 s (77 irreducible k-points) and 4 s (195 irreducible k-points) on 4 vCPUs (AMD EPYC).", "Together these used 23 vCPU-minutes."]}}